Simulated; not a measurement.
{"material": "amorphous Hf₂Sc₂O₇ on monolayer WS₂", "family": "amorphous insulators on monolayer channels", "design": {"channel": "WS2", "host": "Sc", "guest": "Hf", "share": 0.5, "nitrogen": 0}, "what": "one cell of amorphous Hf₂Sc₂O₇", "formula": "Hf18Sc18O63", "method": "Quenched from the melt with the learned potential PET-MAD, which also gave the vibrations, and relaxed with its cell in r²SCAN (our DFT code). The gap with vibrations is from one snapshot, so its difference from the gap at rest is noisy. A gap is at Γ. It passes over one filled level for every 20 anions, and up to as many empty ones that are spread over fewer than ten atoms. The optical permittivity is from r²SCAN in VASP.", "check_against_measurements": {"summary": "This method failed its check, against 20 barriers for holes by photoemission on MoS₂ and WS₂ of one or more layers. A change of insulator was 1.31 eV off (root mean square), where 0.5 was allowed and predicting no change gives 1.28. The values were 1.0 eV off, and the worst, one each of TiO₂ and ZnO, 2.5 eV. Three changes of channel on silica were 0.95 eV off, against 0.57. Six conduction edges by internal photoemission were from 0.4 eV too low to 1.4 eV too high. These figures are from before hydrogen was tethered to the anions in the melt. The channel's gap, which the barrier for electrons subtracts, is unchecked, as are the density, the permittivity and the bonds.", "properties": {}}, "caveats": ["By our own rule, a cell is partly crystallised if its cations' strongest Bragg peak is over half a perfect crystal's. Glassy ones have 0.15 to 0.4 of it, and some lie between.", "The hybrid's gaps of these glasses can miss those of real films by about 2 eV either way. Silica's is 9.9 eV against a measured 8.9 (Afanas'ev and Stesmans, 2000)."], "quench_ps": 14.4, "partly_crystallised": false, "density_g_cm3": 6.535, "optical_permittivity_zz": 4.094, "gap_ev": {"r2scan": 4.491, "hse06": 5.66, "dielectric_dependent_pbe0": 6.364, "dielectric_dependent_pbe0_with_vibrations": 6.021}, "cations": {"Hf": {"anions_around": 6.333, "median_bond_angstrom": 2.094}, "Sc": {"anions_around": 5.944, "median_bond_angstrom": 2.113}}, "largest_force_left_ev_angstrom": 0.049, "structure_from_learned_potential": {"lattice_angstrom": [[10.853, 0.0, 0.0], [0.0, 10.853, 0.0], [0.0, 0.0, 10.853]], "sites_fractional": [["O", 0.4272, 0.1258, 0.9282], ["Sc", 0.5882, 0.6511, 0.9891], ["O", 0.8008, 0.1208, 0.9626], ["O", 0.18, 0.5103, 0.2259], ["Sc", 0.1372, 0.8483, 0.145], ["Sc", 0.3291, 0.4347, 0.8243], ["O", 0.7635, 0.4269, 0.4361], ["Sc", 0.6254, 0.3512, 0.7178], ["O", 0.7316, 0.9067, 0.878], ["O", 0.9451, 0.4478, 0.2376], ["Hf", 0.6841, 0.0701, 0.506], ["O", 0.871, 0.7045, 0.3836], ["O", 0.7217, 0.7396, 0.0945], ["O", 0.6769, 0.5146, 0.6476], ["O", 0.1623, 0.7149, 0.807], ["Hf", 0.8116, 0.5678, 0.7805], ["Hf", 0.6263, 0.0665, 0.8839], ["Hf", 0.6502, 0.8272, 0.7134], ["O", 0.3383, 0.8164, 0.5127], ["Hf", 0.9701, 0.1121, 0.0265], ["O", 0.6496, 0.6823, 0.8201], ["O", 0.0202, 0.0062, 0.4987], ["Sc", 0.7144, 0.0851, 0.1799], ["Hf", 0.2454, 0.1068, 0.9075], ["O", 0.6167, 0.2531, 0.8754], ["O", 0.7152, 0.4992, 0.9337], ["O", 0.5794, 0.7384, 0.5602], ["O", 0.3907, 0.4171, 0.2448], ["O", 0.7129, 0.1683, 0.3477], ["Sc", 0.0706, 0.3721, 0.1223], ["Sc", 0.9016, 0.8619, 0.5472], ["O", 0.5451, 0.9967, 0.7308], ["Hf", 0.8695, 0.3461, 0.5763], ["O", 0.2755, 0.9637, 0.7938], ["O", 0.3991, 0.3856, 0.0001], ["O", 0.2261, 0.7067, 0.0489], ["O", 0.9149, 0.5297, 0.5942], ["O", 0.1552, 0.2, 0.092], ["O", 0.0404, 0.2937, 0.643], ["Sc", 0.2391, 0.1493, 0.2498], ["Sc", 0.4917, 0.243, 0.0605], ["Hf", 0.4914, 0.827, 0.3977], ["Hf", 0.0169, 0.6219, 0.2965], ["O", 0.0586, 0.1351, 0.8678], ["O", 0.4786, 0.8229, 0.9909], ["O", 0.7677, 0.9654, 0.6345], ["Sc", 0.1108, 0.1715, 0.5291], ["O", 0.6765, 0.2644, 0.1242], ["Hf", 0.3809, 0.9482, 0.6407], ["Sc", 0.7671, 0.3264, 0.9628], ["O", 0.0169, 0.9307, 0.0133], ["O", 0.1181, 0.014, 0.2782], ["O", 0.4051, 0.1281, 0.1877], ["O", 0.9081, 0.1887, 0.194], ["O", 0.938, 0.2299, 0.4379], ["O", 0.4265, 0.7803, 0.7342], ["O", 0.3584, 0.8629, 0.271], ["Sc", 0.1723, 0.8891, 0.4471], ["Hf", 0.8516, 0.8316, 0.0013], ["O", 0.6201, 0.6888, 0.3475], ["O", 0.1189, 0.5495, 0.4526], ["O", 0.0701, 0.7791, 0.5696], ["Hf", 0.0965, 0.6115, 0.6447], ["O", 0.2682, 0.9514, 0.0379], ["O", 0.2554, 0.0481, 0.5426], ["O", 0.2105, 0.2754, 0.3921], ["O", 0.5936, 0.9201, 0.2612], ["Hf", 0.4407, 0.9446, 0.1266], ["Sc", 0.0525, 0.3257, 0.8254], ["O", 0.5894, 0.0421, 0.0588], ["O", 0.9014, 0.6995, 0.8881], ["O", 0.3899, 0.6031, 0.9108], ["O", 0.5189, 0.987, 0.4946], ["O", 0.8008, 0.9471, 0.406], ["Sc", 0.0703, 0.6338, 0.9436], ["O", 0.9532, 0.321, 0.991], ["Hf", 0.7954, 0.3371, 0.2772], ["O", 0.4233, 0.543, 0.4489], ["Sc", 0.7478, 0.6118, 0.5054], ["O", 0.7048, 0.2301, 0.5984], ["O", 0.1617, 0.4667, 0.9866], ["O", 0.2369, 0.2755, 0.818], ["O", 0.4748, 0.6224, 0.1466], ["O", 0.1245, 0.7695, 0.3138], ["Sc", 0.4477, 0.6045, 0.6333], ["Hf", 0.3204, 0.5328, 0.0861], ["Sc", 0.7503, 0.8079, 0.2661], ["Hf", 0.3175, 0.7873, 0.8921], ["O", 0.8432, 0.9494, 0.1695], ["Hf", 0.264, 0.4545, 0.3887], ["O", 0.0182, 0.5188, 0.798], ["O", 0.2652, 0.5397, 0.6609], ["O", 0.8267, 0.3631, 0.7669], ["O", 0.4638, 0.4272, 0.7077], ["O", 0.8084, 0.73, 0.6478], ["Hf", 0.5383, 0.53, 0.2874], ["O", 0.9911, 0.7059, 0.1234], ["Sc", 0.937, 0.0636, 0.3369], ["O", 0.6859, 0.4702, 0.2144]]}, "structure_after_r2scan": {"lattice_angstrom": [[10.791, 0.251, -0.387], [0.251, 10.662, -0.067], [-0.387, -0.067, 11.13]], "sites_fractional": [["O", 0.4386, 0.1209, 0.9651], ["Sc", 0.5829, 0.6539, 0.9849], ["O", 0.8028, 0.1136, 0.9817], ["O", 0.1979, 0.5138, 0.2181], ["Sc", 0.1553, 0.8461, 0.1508], ["Sc", 0.3389, 0.4351, 0.8164], ["O", 0.737, 0.4344, 0.4179], ["Sc", 0.632, 0.3435, 0.7021], ["O", 0.7399, 0.9038, 0.8809], ["O", 0.9602, 0.4455, 0.242], ["Hf", 0.6734, 0.0671, 0.4863], ["O", 0.8693, 0.6864, 0.3654], ["O", 0.7167, 0.739, 0.0987], ["O", 0.7012, 0.5061, 0.634], ["O", 0.1417, 0.7207, 0.8021], ["Hf", 0.8009, 0.562, 0.7927], ["Hf", 0.6174, 0.06, 0.8981], ["Hf", 0.6691, 0.8334, 0.7168], ["O", 0.3292, 0.8164, 0.494], ["Hf", 0.9852, 0.119, 0.0348], ["O", 0.6358, 0.6811, 0.8084], ["O", 0.011, 0.023, 0.5093], ["Sc", 0.7301, 0.0918, 0.1623], ["Hf", 0.2568, 0.109, 0.9006], ["O", 0.6252, 0.2376, 0.8456], ["O", 0.7078, 0.4952, 0.928], ["O", 0.5565, 0.7668, 0.5748], ["O", 0.4201, 0.3993, 0.2432], ["O", 0.7307, 0.1564, 0.3357], ["Sc", 0.0756, 0.3861, 0.1155], ["Sc", 0.9058, 0.8888, 0.5757], ["O", 0.5364, 0.9811, 0.7469], ["Hf", 0.8613, 0.3498, 0.5717], ["O", 0.283, 0.9714, 0.7884], ["O", 0.3942, 0.3849, 0.9972], ["O", 0.2251, 0.7103, 0.0388], ["O", 0.9316, 0.5193, 0.5579], ["O", 0.1528, 0.2106, 0.1166], ["O", 0.0291, 0.2818, 0.649], ["Sc", 0.2425, 0.1455, 0.269], ["Sc", 0.4724, 0.2607, 0.1068], ["Hf", 0.4803, 0.8276, 0.3931], ["Hf", 0.0235, 0.6256, 0.2935], ["O", 0.0673, 0.1376, 0.8824], ["O", 0.4692, 0.8195, 0.983], ["O", 0.7565, 0.9851, 0.6376], ["Sc", 0.1133, 0.1842, 0.5254], ["O", 0.6568, 0.2601, 0.1071], ["Hf", 0.3842, 0.934, 0.6359], ["Sc", 0.7553, 0.3171, 0.9615], ["O", 0.0134, 0.9319, 0.0346], ["O", 0.115, 0.0253, 0.3008], ["O", 0.4074, 0.1215, 0.2046], ["O", 0.9074, 0.1848, 0.1939], ["O", 0.9373, 0.2525, 0.4288], ["O", 0.3801, 0.7643, 0.7238], ["O", 0.3509, 0.8581, 0.2474], ["Sc", 0.158, 0.8935, 0.4524], ["Hf", 0.8515, 0.8283, 0.0244], ["O", 0.62, 0.6866, 0.3647], ["O", 0.137, 0.5548, 0.4432], ["O", 0.0655, 0.781, 0.5643], ["Hf", 0.0902, 0.6105, 0.639], ["O", 0.2626, 0.9609, 0.0302], ["O", 0.2502, 0.0475, 0.5506], ["O", 0.2251, 0.279, 0.4005], ["O", 0.5827, 0.9189, 0.277], ["Hf", 0.445, 0.9482, 0.1208], ["Sc", 0.0441, 0.3288, 0.8263], ["O", 0.6143, 0.9948, 0.0657], ["O", 0.8851, 0.6944, 0.9024], ["O", 0.3861, 0.6016, 0.9117], ["O", 0.5051, 0.9954, 0.4924], ["O", 0.801, 0.9324, 0.4233], ["Sc", 0.0649, 0.6381, 0.9361], ["O", 0.9468, 0.3238, 0.9916], ["Hf", 0.8159, 0.3421, 0.2779], ["O", 0.4308, 0.5435, 0.4452], ["Sc", 0.7666, 0.6153, 0.5004], ["O", 0.6977, 0.2343, 0.5701], ["O", 0.1552, 0.4689, 0.9806], ["O", 0.2383, 0.2781, 0.8138], ["O", 0.485, 0.6147, 0.1487], ["O", 0.1227, 0.7783, 0.3124], ["Sc", 0.4405, 0.6125, 0.6273], ["Hf", 0.3269, 0.5393, 0.0795], ["Sc", 0.7412, 0.8054, 0.2723], ["Hf", 0.3039, 0.7907, 0.8836], ["O", 0.8473, 0.9355, 0.1966], ["Hf", 0.2782, 0.4563, 0.3797], ["O", 0.0047, 0.5235, 0.7853], ["O", 0.26, 0.5355, 0.6646], ["O", 0.8295, 0.3564, 0.7659], ["O", 0.4763, 0.4418, 0.7095], ["O", 0.8193, 0.7325, 0.649], ["Hf", 0.5644, 0.5188, 0.2916], ["O", 0.998, 0.6983, 0.1186], ["Sc", 0.9261, 0.0599, 0.3423], ["O", 0.6996, 0.4688, 0.194]]}, "run_times": ["r²SCAN and HSE06 on the channel in our DFT code, 2 runs (3 to 12 atoms): 22 to 28 s each on 16 vCPUs (AMD EPYC, Intel Xeon).", "melt, quench and vibrations of the glass with PET-MAD, 6 runs (99 atoms): 1,914 to 2,050 s each on 4 vCPUs (AMD EPYC).", "r²SCAN relaxation of the glass in our DFT code, 6 runs (99 atoms): 105 to 473 s each on 16 vCPUs (AMD EPYC, Intel Xeon).", "levels of the glass in our DFT code, once with HSE06 and twice with dielectric-dependent PBE0, 6 runs (99 atoms): 345 to 867 s each on 16 vCPUs (AMD EPYC, Intel Xeon).", "melt and quench of the film with PET-MAD, 16 runs (122 atoms): 690 to 2,451 s each on 4 vCPUs (AMD EPYC, Intel Xeon).", "relaxation of the sheet on the film with PET-MAD and D3, 16 runs (158 atoms): 402 to 726 s each on 4 vCPUs (AMD EPYC).", "r²SCAN+rVV10 relaxation of the stack in our DFT code, 16 runs (158 atoms): 66 to 198 s each on 16 vCPUs (AMD EPYC, Intel Xeon)."]}